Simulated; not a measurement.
{"formula": "InHfTe2", "space_group": "P-3m1", "property": "Bader charges", "method": {"name": "r²SCAN+rVV10, with Bader's analysis of the density", "program": "our DFT code", "known_error": "In our tests on over 100 crystals, our DFT code's and VASP's mean charges of an element differed by 0.01 e in the median, and by about 0.3 e at most, in perchlorates, where our DFT code's match a calculation with all the electrons."}, "notes": ["A Bader charge is not an oxidation state: in a salt it's usually smaller, and in an alloy it also counts how the atoms share the space.", "Our own script averages the atoms' charges, and gives any maximum of the density on a bond between two like atoms of a non-metal or metalloid to those atoms.", "Electrons between the atoms, as in an electride, count as an atom's unless the density has a maximum there.", "The values leave out spin–orbit coupling."], "values": {"mean_charges_e": {"In": 0.43, "Hf": 1.69, "Te": -1.06}, "mean_basin_volumes_Å3": {"In": 30.4, "Hf": 15.3, "Te": 35.9}}, "structure": {"cell": {"a": 3.935, "c": 8.766}, "sites": [["In", "1a", 0, 0, 0], ["Hf", "1b", 0, 0, 0.5], ["Te", "2d", "1/3", "2/3", 0.2972]], "relaxed_in": "r²SCAN+rVV10", "starting_structure": "a calculated one from the Alexandria database"}, "ground_state": {"method": "r²SCAN+rVV10", "program": "our DFT code", "energy_above_hull_meV_per_atom": 97, "magnetic_order": "none"}, "run_times": {"this_property": ["Our DFT code, r²SCAN+rVV10 single point with Bader charges (4 atoms, 1,944 k-points): 30 s on 4 vCPUs (AMD EPYC)."]}}